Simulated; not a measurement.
{"formula": "TiFeRhAl", "space_group": "F-43m", "property": "point defect", "of": {"defect": "Si on Al's site"}, "method": {"name": "r²SCAN supercell at one k-point, searched from several starting structures in PBEsol, corrected for its size, and set against HSE06's band edges", "program": "VASP 6.6.1, with our DFT code for the band edges and the permittivity, and pydefect 0.10.1 for the correction"}, "notes": ["Charges from +1 to −1 were calculated, in a supercell of 64 atoms whose images lie 10.3 Å apart. There, at one mean-value k-point, away from Γ, VASP relaxed nine defect structures with PBEsol, and then, with r²SCAN, the best at each charge that the defect held. A relaxation stops, often at its first step in the second functional, once it is predicted to gain under 4 meV more in the first or 8 meV in the second, and that gain is counted. One that runs out of steps may have up to 50 meV left. The size correction (after Kumagai and Oba) uses a static permittivity of 54. Across a direct gap of only 0.40 eV that permittivity may be too large, and so the correction too small.", "Only the nearest neighbours are listed, so longer bonds may be left out. HSE06 may make the gap of a non-magnetic compound of Fe far too wide, as it does pyrite's by over 1 eV, so levels may lie nearer one edge or both than is given. The edges' error also passes into the formation energies of charged states, and of those with a shallow or localised carrier.", "The remaining notes are on the crystal's structure and ground state.", "In an intermetallic compound, boride, carbide or silicide of a transition metal, the gap in r²SCAN can be too wide as well as too narrow."], "values": {"host_band_gap_eV": 1.29, "stable_charges": [1, 0], "transition_levels": [{"charges": "+1/0", "above_valence_band_eV": 1.29, "below_conduction_band_eV": 0.0, "kind": "shallow donor"}], "formation_energy_with_fermi_level_at_valence_band_top_eV": {"+1": 0.37, "0": 1.66}, "formation_energy_with_fermi_level_in_mid_gap_eV": 1.02, "growth_for_these_energies": {"favours_the_defect": "most", "chemical_potentials_from_elements_at_0_K_eV": {"Si": -1.54, "Al": -0.71}, "in_equilibrium_with": ["solid RhAl from the Materials Project", "solid Rh₂TiAl from OQMD", "solid Ti₂Fe₃Si (structure by analogy)"]}}, "structure": {"cell": {"a": 5.924}, "sites": [["Ti", "4a", 0, 0, 0], ["Fe", "4c", 0.25, 0.25, 0.25], ["Rh", "4d", 0.75, 0.75, 0.75], ["Al", "4b", 0.5, 0.5, 0.5]], "relaxed_in": "r²SCAN", "starting_structure": "a calculated one from the Open Quantum Materials Database"}, "ground_state": {"method": "r²SCAN", "program": "our DFT code", "energy_above_hull_meV_per_atom": 0, "magnetic_order": "none"}, "notes_on_the_results": {"notes": ["Aligned by the mean electrostatic potential, HSE06's valence-band top lies 0.39 eV below r²SCAN's, and its conduction-band bottom 0.53 eV above r²SCAN's, whose gap is 0.37 eV with the supercell's settings. Unless it is said below, a deep level stays put while those edges move, so its depth changes by that edge's shift.", "The level (+1/0) is shallow: no deeper state of its electron was found by a search that began in PBEsol, and a hydrogen-like model with a calculated band mass of 0.78 free-electron masses binds it by under 0.01 eV.", "At a charge of +1, it has 4 Fe at 2.52 Å, 4 Rh at 2.54 Å and 6 Ti at 2.97 Å, where Al had 4 Fe at 2.57 Å, 4 Rh at 2.57 Å and 6 Ti at 2.96 Å.", "This method can miss carriers that trap themselves on low-spin Co in its oxides, so it may miss one on Fe and Rh here, and a shallow level may in truth be deep. At a charge of −1 the extra electrons spread widely from each of the search's usual starting structures that settled in PBEsol, whose conduction band lies too low. So three distorted starting structures were relaxed again at a k-point where that band lies 0.24 eV higher. None gave a settled structure with those electrons localised in the gap. A DX centre isn't ruled out."], "on_the_method": {"known_error": "Twenty donors' levels were 0.15 eV from measured ones on average, but the seven deeper than 0.1 eV were 0.4 off and the worst 1.4; formation energies were 0.5 eV off for Schottky and Frenkel pairs, nearly all in halides, and a like calculation of neutral oxygen vacancies was 0.8 eV off."}}, "run_times": {"this_property": ["Our DFT code, r²SCAN single point (4 atoms, 6×6×6 k-mesh): 3 s on 4 vCPUs (AMD EPYC).", "Our DFT code, HSE06 single point with band energies (4 atoms, 7×7×7 k-mesh, bands at 3 k-points): 51 s on 16 vCPUs (Intel Xeon).", "Our DFT code, r²SCAN single point with band energies (4 atoms, 7×7×7 k-mesh, bands at 4 k-points): 7 s on 4 vCPUs (Intel Xeon).", "Our DFT code, r²SCAN DFPT Γ-point phonons, permittivity and Born charges with their ground state (4 atoms, 9×9×9 k-mesh, 14×14×14 k-mesh for the density and further k-points of its own for the field's response): 73 s on 4 vCPUs (AMD EPYC).", "pydefect, finite-size charge corrections, 7 runs: 2 to 3 s each on 4 vCPUs (AMD EPYC), summing to 18 s.", "Its runs, timed or not, include those on the perfect crystal, and any on an element, but not those behind its hull of competing phases."]}}